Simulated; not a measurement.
{"formula": "SnSb4O12", "space_group": "I4/mmm", "property": "refractive index and optical absorption", "method": {"name": "r²SCAN by independent particles, moved to HSE06's gap, without excitons, local fields, phonons or spin–orbit coupling", "program": "dft", "known_error": "In our tests on 54 crystals with direct gaps over 1.2 eV, it missed the refractive index measured below the gap by 3% on average, while Abbe numbers were about a quarter too high, and absorption near the edge was often only half the measured."}, "notes": ["If p, d or f levels of Sb form a band edge, spin–orbit coupling mixes them, which can brighten a weak or forbidden transition, though not one that parity forbids, and can shrink the spread between polarisations.", "The onsets share the error of HSE06's gap. In our tests on 31 oxides and halides of Zn, Cd, Ga, In, Ge, Sn or Sb, HSE06's gap was nearly always narrower than the measured one, by 0.55 eV on average.", "The remaining notes are on the crystal's structure and ground state.", "The gap of an oxide of Zn, Cd, In or tetravalent Sn in r²SCAN is often half the real one."], "values": {"refractive_index_at_long_wavelengths": 1.96, "electronic_permittivity": 3.86, "refractive_index_at_589_nm": 2.03, "refractive_index_at_589_nm_by_polarisation": {"across c": 2.02, "along c": 2.05}, "birefringence_at_long_wavelengths": 0.039, "birefringence_at_589_nm": 0.035, "abbe_number": null, "onset_of_direct_absorption_at_1_per_μm_eV": 3.02, "onset_above_band_gap_eV": 0.48, "onset_of_direct_absorption_at_10_per_μm_eV": 4.06, "direct_absorption_at_589_nm_per_μm": 0, "efficiency_of_an_ideal_solar_cell_0.5_μm_thick_by_direct_absorption_percent": 3.9}, "structure": {"cell": {"a": 7.697, "c": 7.314}, "sites": [["Sn", "2a", 0, 0, 0], ["Sb", "8f", 0.25, 0.25, 0.25], ["O", "8h", 0.3061, 0.3061, 0], ["O", "16n", 0, 0.2349, 0.1779]], "relaxed_in": "r²SCAN", "starting_structure": "a calculated one from the Alexandria database"}, "ground_state": {"method": "r²SCAN", "program": "dft", "energy_above_hull_meV_per_atom": 96, "magnetic_order": "none"}, "notes_on_the_results": {"notes": ["Every transition is moved up by 1.00 eV, which makes the least direct gap 2.65 eV, as in HSE06. The band gap in HSE06 is 2.54 eV, and without phonons nothing is absorbed between the two.", "The transition across r²SCAN's least direct gap, at Γ, is forbidden or nearly so: its Kane energy 2|p|²/m is under 0.01 eV. The first transition at that point whose mean Kane energy is 1 eV or more lies 0.36 eV higher.", "Direct absorption that is under 1 per μm, but can still matter in a thick piece, begins at the least direct gap of 2.65 eV.", "Some polarisation reaches 1 per μm at 3.01 eV, and at 3.59 eV all of them do, a spread of 0.59 eV. By axis, it is first reached at 3.01 eV across c and 3.59 eV along c.", "Up to 10 eV, the mean ε₂, smoothed by 0.1 eV, has peaks of 1.8 at 5.0 eV and 2.5 at 6.4 eV.", "The mean index rises by 0.0574 from 656 to 486 nm, for an Abbe number of 17.9, which doesn't count, since the crystal absorbs at or near those wavelengths.", "Sunlight (AM1.5G) offers 5.7 mA/cm² above the band gap of 2.54 eV, of which a film 500 nm thick on a mirror, with no reflection at its front, absorbs 1.9 by direct transitions. With only the radiative loss of a perfect absorber with that gap, a film's efficiency would be 3.9%."]}, "run_times": {"this_property": ["HSE06 single point with band energies (17 atoms, 45 k-points, bands at 5 k-points): 35 s on 16 vCPUs (Intel Xeon).", "r²SCAN single point with independent-particle optics, 2 runs (17 atoms, 72 k-points): 9 s (1 k-point for the optics, 24 empty bands) and 2.7 min (49 empty bands, k·p interpolation between the k-points) on 4 vCPUs (AMD EPYC).", "Together these used 21 vCPU-minutes."]}}